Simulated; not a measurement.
{"formula": "KCaTaS4", "space_group": "P2_1/m", "property": "refractive index and optical absorption", "method": {"name": "r²SCAN+rVV10 by independent particles, moved to HSE06's gap, without excitons, local fields, phonons or spin–orbit coupling", "program": "dft", "known_error": "In our tests on 54 crystals with direct gaps over 1.2 eV, it missed the refractive index measured below the gap by 3% on average, while Abbe numbers were about a quarter too high, and absorption near the edge was often only half the measured."}, "notes": ["The onsets share the error of HSE06's gap. In our tests on 150 semiconductors to which it gave 1 to 4 eV, HSE06 missed the measured gap by 0.3 eV on average, and was up to about 1 eV too narrow in ionic ones.", "The remaining notes are on the crystal's structure and ground state.", "The gap in r²SCAN+rVV10 is typically 20 to 30% too narrow, by our tests."], "structure": {"cell": {"a": 6.735, "b": 6.825, "c": 8.566, "beta": 107.56}, "sites": [["K", "2e", 0.2392, 0.25, 0.4387], ["Ca", "2e", 0.2766, 0.25, 0.9484], ["Ta", "2e", 0.727, 0.25, 0.8204], ["S", "2e", 0.9307, 0.25, 0.0824], ["S", "2e", 0.9282, 0.25, 0.6512], ["S", "4f", 0.4983, 0.007, 0.2224]], "relaxed_in": "r²SCAN+rVV10", "starting_structure": "a calculated one from the Alexandria database"}, "values": {"refractive_index_at_long_wavelengths": 2.18, "electronic_permittivity": 4.77, "refractive_index_at_589_nm": 2.3, "refractive_index_at_589_nm_by_polarisation": {"nearly perpendicular to the ab plane": 2.25, "along b": 2.3, "at 7° from a": 2.36}, "birefringence_at_long_wavelengths": 0.083, "birefringence_at_589_nm": 0.103, "abbe_number": 13, "onset_of_direct_absorption_at_1_per_μm_eV": 3.66, "onset_above_band_gap_eV": 0.34, "onset_of_direct_absorption_at_10_per_μm_eV": 3.79, "direct_absorption_at_589_nm_per_μm": 0, "efficiency_of_an_ideal_solar_cell_0.5_μm_thick_by_direct_absorption_percent": 0.9}, "ground_state": {"method": "r²SCAN+rVV10", "program": "dft", "energy_above_hull_meV_per_atom": 36, "magnetic_order": "none"}, "notes_on_the_results": {"notes": ["Every transition is moved up by 0.63 eV, which makes the least direct gap 3.36 eV, as in HSE06. The band gap in HSE06 is 3.31 eV, and without phonons nothing is absorbed between the two.", "The transition across r²SCAN+rVV10's least direct gap, at Γ, is forbidden or nearly so: its Kane energy 2|p|²/m is under 0.01 eV. The first transition at that point whose mean Kane energy is 1 eV or more lies 0.40 eV higher.", "Some polarisation reaches 1 per μm at 3.54 eV, and at 3.89 eV all of them do, a spread of 0.35 eV. The first polarisation lies along b and the last at 48° from c, 90° apart.", "Up to 10 eV, the mean ε₂, smoothed by 0.1 eV, has peaks of 7.2 at 4.5 eV and 5.8 at 7.5 eV."]}, "run_times": {"this_property": ["HSE06 single point with band energies (14 atoms, 24 k-points, bands at 6 k-points): 15 s on 16 vCPUs (Intel Xeon).", "r²SCAN+rVV10 single point with independent-particle optics (14 atoms, 48 k-points, 24-point k-mesh for the optics, 144 bands, k·p interpolation between the k-points): 79 s on 4 vCPUs (AMD EPYC).", "r²SCAN+rVV10 single point with independent-particle optics (14 atoms, 48 k-points, 1 k-point for the optics, 50 empty bands): 27 s on 4 vCPUs (AMD EPYC).", "Together these used 11 vCPU-minutes."]}}